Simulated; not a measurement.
{"series": "Guests making the same hops into vacancies of amorphous Ta₇₅Si₂₅, in which only the guest changes", "guest": "Ga", "host": "amorphous Ta₇₅Si₂₅", "what": "One Ga atom on a site of Ta, hopping into a vacancy of that site's element beside it. A real glass needn't diffuse by vacancies, which can close up, above all when it's warm.", "method": "Plane-wave PAW DFT in our DFT code, in neutral cells at the host's own lattice, with a Gaussian smearing of 0.1 eV and no vibrational terms. r²SCAN relaxed the atoms to about 0.025 eV/Å, and ran climbing-image elastic bands to 0.06, at the one k-point (¼, ¼, ¼) and without the program's default test that a top has only one unstable direction. Its energies are single points with a search for lower electronic states, on a shifted 2×2×2 mesh, with a smooth cutoff centred on 510 eV, and are extrapolated to no smearing. PBEsol and RPBE have the same structures, scaled to the host's volume in that functional, with no relaxation or search of their own, so a very low barrier can come out negative. They start from r²SCAN's state, or for a foreign guest from V to Ni afresh, with a moment on it.", "search": "The learned potential PET-MAD-S 1.6 tried 24 random vacancies, each with up to three of its nearest like atoms. 19 stayed open at both ends of a hop with a barrier, and each took its easiest such hop. r²SCAN ran 12 of them for the host's own atom, and these are among those that it confirmed. So they aren't a fair sample of all its sites, and probably favour that atom over a guest. A guest starts from that atom's band. The potential also relaxed three bowed paths for it, and r²SCAN ran the lowest that went another way, if that was about as low. Other neighbours' hops, and the vacancy's way back round the guest, weren't tried.", "definitions": "The substitution energy is that of exchanging a host atom for the guest, with both elements as reservoirs. It and the binding count from any lower state to which the host relaxed once its atom was put back (host_settled_by_eV). A vacancy's formation energy is against its own element too. The binding is positive where the guest makes the vacancy cheaper to form. The barrier is the path's top over its start. The activation over the host's own atom is the guest's barrier, less that atom's on the same hop and less the binding. An element's reference is its crystal, relaxed in each functional: orthorhombic (α) Ga; body-centred cubic Ta. A rate is (kT/h) exp(−barrier/kT), with that prefactor assumed, for a guest that is already at the start. It ignores the hop back, and so is no rate of diffusion. Neighbours lie within 0.45 Å of the sum of the two covalent radii. Charges and volumes are Bader's, and are null where the program warned of unstable basins at or beside the guest, and for Be, whose charges proved erratic. Moments are Hirshfeld's, and in a host that is otherwise no magnet a small one on the cell alone may be an artefact. atoms_near lists those within 3.6 Å of the guest, by their x, y and z from it in Å. band is at the one k-point, and gives each image's distance of the guest from its start in Å, and its energy in eV. Of the other bands, an unfinished one was usually stopped as too high, so its top is no saddle, and one to no well ends under 0.05 eV below its top. band's_warnings are the program's own codes. estimated_change_at_a_relaxed_volume_eV comes from the pressures and the bulk modulus, and isn't included in any value.", "lab_check": "This sort of host hasn't been checked. In metallic glasses, changes between guests in the main method's mean activation over the host's own atom missed those in measured activation energies of diffusion by 105% of their size.", "known_errors": "Sites differ, and one guest's barriers in one host scatter by a median 60% of their mean. A missed path leaves a barrier too high. Twice as many bowed paths from another seed moved 48 barriers by a mean of 0.000 eV (0.0% of their mean size). Going from the one k-point to the mesh moved 1309 barriers of voids and vacancies by a mean of 0.05 eV (5% of their mean size), and a 3×3×3 mesh then moved 16 voids' barriers by a mean of 0.02 eV (1% of their mean size). VASP's r²SCAN, on the same structures, differed from 23 barriers by a mean of 0.005 eV (0.5% of their mean size). The test of a top's order left 13 voids' barriers unchanged, 12 of them in metallic glasses. Three more, in trial cells of nitrides, gave no comparison, as the repeat found a lower start. No larger cell was tried.", "the_host": {"cells": "3 periodic cells with no surface, chosen from four or five for a low energy and no strong Bragg peak, though so small a cell can be partly ordered or demixed. Learned potentials quenched them from the melt (NEP89, under 1 GPa, at about 4 and 60 K/ps). The learned PET-MAD-S 1.6 annealed each briefly and kept whichever of 770 or more local disturbances, swaps of unlike atoms among them, lowered it, and r²SCAN relaxed it to about zero stress. Such a glass can still settle further, and a deposited film can be more porous, less pure or crystalline.", "atoms_in_a_cell": {"Si": 25, "Ta": 75}, "in_r²SCAN_without_spin": {"density_g_cm3": 13.92, "one_cell's_rough_bulk_modulus_GPa": 210, "states_at_the_Fermi_level_per_eV_and_atom": 0.59, "mean_Bader_charges_e": {"Si": -1.31, "Ta": 0.44}}}, "over_the_hops": {"on_Ta_sites": {"substitution_energy_eV": {"count": 4, "mean": {"r²SCAN": 0.2, "PBEsol": 0.11, "RPBE": 0.27}, "r²SCAN's_range": [-0.55, 1.19], "r²SCAN's_standard_error": 0.42, "methods'_agreement_beyond_0.05_eV": {"on_each_member's_sign": {"agree": 4, "disagree": 0}, "on_each_pair's_order": {"agree": 6, "disagree": 0}}}, "binding_to_the_vacancy_eV": {"count": 2, "mean": {"r²SCAN": -0.12, "PBEsol": -0.12, "RPBE": -0.06}, "r²SCAN's_range": [-0.3, 0.06], "r²SCAN's_standard_error": 0.18, "methods'_agreement_beyond_0.05_eV": {"on_each_member's_sign": {"agree": 1, "disagree": 0, "too_close_to_tell": 1}, "on_each_pair's_order": {"agree": 1, "disagree": 0}}}, "barrier_eV": {"count": 2, "mean": {"r²SCAN": 0.51, "PBEsol": 0.44, "RPBE": 0.44}, "r²SCAN's_range": [0.19, 0.84], "r²SCAN's_standard_error": 0.32, "methods'_agreement_beyond_0.05_eV": {"on_each_member's_sign": {"agree": 2, "disagree": 0}, "on_each_pair's_order": {"agree": 1, "disagree": 0}}}, "activation_over_the_host's_own_atom_eV": {"count": 2, "mean": {"r²SCAN": 0.18, "PBEsol": 0.17, "RPBE": 0.07}, "r²SCAN's_range": [-0.34, 0.69], "r²SCAN's_standard_error": 0.51, "methods'_agreement_beyond_0.05_eV": {"on_each_member's_sign": {"agree": 2, "disagree": 0}, "on_each_pair's_order": {"agree": 1, "disagree": 0}}}}}, "hops": [{"hop": 1, "cell": 1, "between_sites_of": "Ta", "doubts": ["Some of these results are doubtful; see the notes after them."], "barrier_eV": {"r²SCAN": 0.84, "PBEsol": 0.7, "RPBE": 0.73}, "end_over_start_eV": {"r²SCAN": 0.79, "PBEsol": 0.64, "RPBE": 0.7}, "substitution_energy_eV": {"r²SCAN": -0.55, "PBEsol": -0.57, "RPBE": -0.37}, "binding_to_the_vacancy_eV": {"r²SCAN": 0.06, "PBEsol": 0.04, "RPBE": 0.14}, "activation_over_the_host's_own_atom_eV": {"r²SCAN": 0.69, "PBEsol": 0.64, "RPBE": 0.51}, "barrier_of_the_host's_own_atom_eV": {"r²SCAN": 0.08, "PBEsol": 0.02, "RPBE": 0.08}, "vacancy's_formation_energy_with_no_guest_eV": {"r²SCAN": 2.82, "PBEsol": 2.83, "RPBE": 2.61}, "log10_of_the_hop's_rate_per_s": {"100 °C": {"r²SCAN": 1.6, "PBEsol": 3.5, "RPBE": 3.1, "spread": 1.9}, "400 °C": {"r²SCAN": 6.9, "PBEsol": 7.9, "RPBE": 7.7, "spread": 1.0}}, "in_r²SCAN": {"with_no_vacancy": {"distance_from_the_site_Å": 0.3, "neighbours": {"Si": {"count": 2, "shortest_Å": 2.68, "mean_Å": 2.71}, "Ta": {"count": 9, "shortest_Å": 2.67, "mean_Å": 2.86}}, "charge_e": -0.54, "volume_Å³": 16.0, "moment_μB": 0.0}, "at_the_start": {"neighbours": {"Si": {"count": 2, "shortest_Å": 2.62, "mean_Å": 2.69}, "Ta": {"count": 8, "shortest_Å": 2.71, "mean_Å": 2.91}}, "charge_e": -0.42, "volume_Å³": 17.6, "moment_μB": 0.0, "atoms_near": "Si -0.78 -1.68 -1.85; Ta -2.08 0.16 1.74; Si -1.82 2.07 0.06; Ta 1.20 0.27 -2.48; Ta 2.50 1.17 0.50; Ta -1.42 -2.37 0.67; Ta 0.16 1.98 2.07; Ta 0.47 2.60 -1.23; Ta 0.54 -1.44 2.64; Ta -1.83 0.66 -2.67; Si 3.21 -1.01 -1.17"}, "at_the_top": {"neighbours": {"Si": {"count": 2, "shortest_Å": 2.6, "mean_Å": 2.63}, "Ta": {"count": 7, "shortest_Å": 2.73, "mean_Å": 2.99}}, "charge_e": -0.2, "volume_Å³": 17.4, "moment_μB": 0.0, "atoms_near": "Si 2.31 0.31 -1.17; Si -1.93 -0.16 -1.82; Ta -0.53 0.00 2.68; Ta -2.48 -0.96 0.71; Ta 1.22 2.48 0.42; Ta 0.06 1.68 -2.42; Si 1.36 -1.73 2.10; Ta 2.63 0.32 1.48; Ta -0.69 -2.92 1.38; Ta 2.37 -2.31 -0.32; Ta -1.73 -2.87 -1.16"}, "moving_most_across_the_top": "the guest", "at_the_end": {"neighbours": {"Si": {"count": 1, "shortest_Å": 2.59, "mean_Å": 2.59}, "Ta": {"count": 8, "shortest_Å": 2.77, "mean_Å": 2.96}}, "charge_e": -0.27, "volume_Å³": 17.1, "moment_μB": 0.0}, "jump_Å": 2.25, "neighbours_left_behind": 6, "other_atoms_that_moved_over_1_Å": [], "band": [[0.0, 0.0], [0.2, 0.04], [0.8, 0.35], [1.3, 0.65], [1.8, 0.81], [2.1, 0.76], [2.2, 0.72]], "moved_with_spin": false, "rise_in_the_cell's_pressure_from_start_to_top_GPa": -0.28, "estimated_change_at_a_relaxed_volume_eV": {"barrier": -0.01}}, "notes_on_the_results": {"doubts": ["The end lies under 0.05 eV below the top, on the band or in the single points, so the guest may fall straight back."]}}, {"hop": 2, "cell": 1, "between_sites_of": "Ta", "no_barrier": "From both sites the guest relaxed to within 1 Å of one place, so it makes no hop between them.", "no_binding": "The guest's places with and without the vacancy are 2.6 Å apart, so the difference between two sites would count as binding.", "doubts": ["At the start, the guest lies over 1 Å from its place in the hop of the host's own atom."], "substitution_energy_eV": {"r²SCAN": 1.19, "PBEsol": 1.0, "RPBE": 1.12}, "barrier_of_the_host's_own_atom_eV": {"r²SCAN": 0.61, "PBEsol": 0.51, "RPBE": 0.55}, "vacancy's_formation_energy_with_no_guest_eV": {"r²SCAN": 3.33, "PBEsol": 3.31, "RPBE": 3.03}, "in_r²SCAN": {"with_no_vacancy": {"distance_from_the_site_Å": 0.3, "neighbours": {"Si": {"count": 2, "shortest_Å": 2.45, "mean_Å": 2.46}, "Ta": {"count": 9, "shortest_Å": 2.73, "mean_Å": 3.04}}, "charge_e": -0.19, "volume_Å³": 15.5, "moment_μB": 0.0}, "at_the_start": {"neighbours": {"Si": {"count": 1, "shortest_Å": 2.54, "mean_Å": 2.54}, "Ta": {"count": 8, "shortest_Å": 2.67, "mean_Å": 2.96}}, "charge_e": -0.22, "volume_Å³": 16.7, "moment_μB": 0.0, "atoms_near": "Si -2.11 -1.32 0.49; Ta 1.60 1.32 1.68; Ta 0.79 2.39 -1.38; Si -1.89 1.90 -1.06; Ta 2.57 0.09 -1.36; Si 1.51 -2.39 -0.79; Ta -0.41 0.43 -2.92; Ta 2.50 -1.17 1.26; Ta -1.13 -2.43 -1.46; Ta -1.01 2.58 1.36; Ta 0.05 -2.64 1.61; Ta -3.39 0.95 0.74"}}}, {"hop": 3, "cell": 2, "between_sites_of": "Ta", "no_barrier": "The guest hardly rests at its start, as its path rises by under 0.05 eV, on the band or in the single points.", "no_binding": "The pair falls from its start with hardly any barrier, so that is no resting place.", "substitution_energy_eV": {"r²SCAN": -0.42, "PBEsol": -0.44, "RPBE": -0.24}, "barrier_of_the_host's_own_atom_eV": {"r²SCAN": 0.41, "PBEsol": 0.32, "RPBE": 0.41}, "vacancy's_formation_energy_with_no_guest_eV": {"r²SCAN": 3.22, "PBEsol": 3.25, "RPBE": 3.02}, "in_r²SCAN": {"with_no_vacancy": {"distance_from_the_site_Å": 0.4, "neighbours": {"Si": {"count": 1, "shortest_Å": 2.37, "mean_Å": 2.37}, "Ta": {"count": 9, "shortest_Å": 2.6, "mean_Å": 2.81}}, "charge_e": -0.74, "volume_Å³": 16.0, "moment_μB": 0.0}, "at_the_start": {"neighbours": {"Si": {"count": 1, "shortest_Å": 2.49, "mean_Å": 2.49}, "Ta": {"count": 8, "shortest_Å": 2.6, "mean_Å": 2.87}}, "charge_e": -0.6, "volume_Å³": 18.1, "moment_μB": 0.0, "atoms_near": "Si -0.46 -1.15 -2.16; Ta 1.88 0.32 1.76; Ta -0.97 -1.01 2.26; Ta -1.00 1.60 -1.87; Ta -2.53 -0.85 -0.57; Ta 2.03 1.88 -0.47; Ta -0.84 -3.02 -0.06; Ta 2.12 -2.34 0.10; Ta 1.98 -0.54 -2.54"}}}, {"hop": 4, "cell": 3, "between_sites_of": "Ta", "barrier_eV": {"r²SCAN": 0.19, "PBEsol": 0.19, "RPBE": 0.16}, "end_over_start_eV": {"r²SCAN": -0.36, "PBEsol": -0.29, "RPBE": -0.27}, "substitution_energy_eV": {"r²SCAN": 0.57, "PBEsol": 0.43, "RPBE": 0.58}, "binding_to_the_vacancy_eV": {"r²SCAN": -0.3, "PBEsol": -0.29, "RPBE": -0.25}, "activation_over_the_host's_own_atom_eV": {"r²SCAN": -0.34, "PBEsol": -0.29, "RPBE": -0.37}, "barrier_of_the_host's_own_atom_eV": {"r²SCAN": 0.83, "PBEsol": 0.76, "RPBE": 0.78}, "vacancy's_formation_energy_with_no_guest_eV": {"r²SCAN": 1.88, "PBEsol": 1.84, "RPBE": 1.73}, "log10_of_the_hop's_rate_per_s": {"100 °C": {"r²SCAN": 10.3, "PBEsol": 10.4, "RPBE": 10.7, "spread": 0.4}, "400 °C": {"r²SCAN": 11.7, "PBEsol": 11.8, "RPBE": 12.0, "spread": 0.3}}, "in_r²SCAN": {"with_no_vacancy": {"distance_from_the_site_Å": 0.4, "neighbours": {"Si": {"count": 3, "shortest_Å": 2.52, "mean_Å": 2.6}, "Ta": {"count": 7, "shortest_Å": 2.66, "mean_Å": 2.84}}, "charge_e": -0.3, "volume_Å³": 14.8, "moment_μB": 0.0}, "at_the_start": {"neighbours": {"Si": {"count": 2, "shortest_Å": 2.48, "mean_Å": 2.48}, "Ta": {"count": 6, "shortest_Å": 2.79, "mean_Å": 2.9}}, "charge_e": -0.14, "volume_Å³": 15.8, "moment_μB": 0.0, "atoms_near": "Si -0.20 -0.88 -2.31; Si -0.01 -0.80 2.35; Ta -2.43 -0.68 1.19; Ta 1.26 2.41 0.63; Si -0.38 2.42 -1.38; Ta -1.61 2.18 1.02; Ta 1.89 1.03 -1.98; Si 2.92 0.23 0.24; Ta -2.58 0.27 -1.40; Ta 2.13 -1.76 -1.26; Ta 2.11 -2.20 1.74"}, "at_the_top": {"neighbours": {"Si": {"count": 2, "shortest_Å": 2.4, "mean_Å": 2.41}, "Ta": {"count": 6, "shortest_Å": 2.73, "mean_Å": 3.01}}, "charge_e": -0.13, "volume_Å³": 16.6, "moment_μB": 0.0, "atoms_near": "Si -0.16 -0.11 -2.39; Si 0.01 0.06 2.41; Ta 2.18 -1.01 -1.29; Ta -2.44 0.12 1.24; Ta -2.47 1.03 -1.34; Ta 2.09 -1.41 1.73; Si 2.91 0.97 0.25; Ta 1.87 1.78 -1.96; Ta 0.45 -3.26 -0.15; Ta 1.23 3.10 0.65; Si -0.38 3.14 -1.33; Ta -1.62 2.94 1.05"}, "moving_most_across_the_top": "the guest", "at_the_end": {"neighbours": {"Si": {"count": 2, "shortest_Å": 2.56, "mean_Å": 2.6}, "Ta": {"count": 9, "shortest_Å": 2.63, "mean_Å": 3.0}}, "charge_e": -0.29, "volume_Å³": 16.9, "moment_μB": 0.0}, "jump_Å": 2.0, "neighbours_left_behind": 3, "other_atoms_that_moved_over_1_Å": [], "band": [[0.0, 0.0], [0.4, 0.11], [0.8, 0.19], [1.0, 0.14], [1.4, -0.03], [1.6, -0.22], [1.8, -0.33], [2.0, -0.38]], "moved_with_spin": false, "rise_in_the_cell's_pressure_from_start_to_top_GPa": 0.03, "estimated_change_at_a_relaxed_volume_eV": {"barrier": 0.0}}}], "run_times": ["r²SCAN relaxations and elastic bands in our DFT code, for a hop into a vacancy, 3 runs (99 atoms): 36 to 43 s each on one H200.", "searches for lower electronic states, and single points in r²SCAN, PBEsol and RPBE, in our DFT code, 6 runs (99 to 100 atoms): 44 to 132 s each on one H200.", "a search for paths on the learned potential PET-MAD-S 1.6, 4 runs (99 atoms): 453 to 483 s each on 4 vCPUs (AMD EPYC).", "r²SCAN relaxations and elastic bands in our DFT code, for a hop into a vacancy, 5 runs (99 atoms): 21 to 42 s each on one H100.", "searches for lower electronic states, and single points in r²SCAN, PBEsol and RPBE, in our DFT code, 9 runs (99 to 100 atoms): 51 to 144 s each on one H100.", "r²SCAN relaxations in our DFT code, of a guest on the host's site, 4 runs (100 atoms): 404 to 629 s each on 8 vCPUs (AMD EPYC 9755).", "r²SCAN relaxation of an element's crystal in our DFT code, 2 runs (1 to 4 atoms): 11 to 23 s each on 8 vCPUs (AMD EPYC).", "PBEsol relaxation of an element's crystal in our DFT code, 2 runs (1 to 4 atoms): 8 to 18 s each on 8 vCPUs (AMD EPYC).", "RPBE relaxation of an element's crystal in our DFT code, 2 runs (1 to 4 atoms): 9 to 18 s each on 8 vCPUs (AMD EPYC)."]}